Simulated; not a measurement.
{"formula": "Sc9Al3N2", "space_group": "P-3m1", "property": "surface energy and work function", "of": {"face": "(1 0 -1 0)", "termination": "half a plane of ScAl, with 2 Sc at 0.92 Å beneath it as cut"}, "method": {"name": "r²SCAN on a slab", "program": "dft", "known_error": "In our r²SCAN tests on four faces of Fe and Ni, work functions were 0.25 to 1.0 eV too low, and Fe's mean surface energy matched measurement; other magnets' are untested."}, "notes": ["The slab was started in the crystal's magnetic order, and no other was tried at the face.", "The surface stress is rough: in our test on one face of a metal, it went from 0.8 to 1.9 N/m with the mesh and the thickness.", "The cut leaves half of one plane on each side, and a face that ends in a whole plane can have very different values.", "The cut breaks 20.9 Sc–Al (3.12 to 3.14 Å), 20.9 Sc–Sc (3.10 to 3.19 Å) and 2.1 Sc–N (2.20 Å) bonds per nm², for the two new faces together.", "The slab is bare and stoichiometric. A learned potential (PET-OMat) chose its cut and starting positions, from which r²SCAN relaxed it. A reconstruction may have been missed, and no other thickness was tried."], "caution": "The crystal's structure or ground state is in some doubt; see the notes after the results.", "values": {"surface_energy_J_per_m2": 1.53, "work_function_eV": 3.51, "tensile_surface_stress_averaged_over_directions_N_per_m": 1.0, "outer_atoms_move_out_from_slab_middle_A": {"Sc": -0.16, "Al": -0.25}}, "structure": {"cell": {"a": 6.252, "c": 7.669}, "sites": [["Sc", "3e", 0.5, 0, 0], ["Sc", "6i", 0.1693, 0.8307, 0.3297], ["Al", "1a", 0, 0, 0], ["Al", "2d", "1/3", "2/3", 0.6642], ["N", "2d", "1/3", "2/3", 0.1638]], "relaxed_in": "r²SCAN", "starting_structure": "a calculated one from the Alexandria database", "slab": {"atoms": 56, "thickness_A": 10.8, "surface_cell": {"a": 6.25, "b": 15.34, "gamma": 90.0}}}, "ground_state": {"method": "r²SCAN", "program": "dft", "energy_above_hull_meV_per_atom": 35, "magnetic_order": "ferromagnetic", "kind_of_order_is_decided_in_this_method": false}, "notes_on_the_results": {"notes": ["Another cut of this face gives 1.53 J/m², as the mean of its two sides.", "The remaining notes are on the crystal's structure and ground state.", "The magnetic order is undecided, since the lowest states are too close to rank with confidence. DFT often gives a metal weak moments that the real one lacks, so this one's may not be real."]}, "run_times": {"this_property": ["The learned potential PET-OMat, first guess at the structure, which DFT may not use (14 atoms): 9 s on 4 vCPUs (Intel Xeon).", "The learned potential PET-OMat, screening and relaxations of candidate slabs, 3 runs (at most 96 atoms): from 40 s (1 face) to 2.9 min (13 faces) on 16 vCPUs, summing to 5.0 min.", "r²SCAN relaxation in a fixed cell (28 atoms, 36 k-points, spin-polarised, cell with vacuum, 4 steps): 66 s on 4 vCPUs (AMD EPYC 9R45).", "r²SCAN relaxation in a fixed cell, 3 runs (spin-polarised, cell with vacuum, 5 steps): from 2.5 min (28 atoms, 30 k-points) to 2.6 min (42 atoms, 36 k-points) on 16 vCPUs, summing to 7.6 min.", "r²SCAN single point, 2 runs (spin-polarised): 73 s (14 atoms, 9×9×9 k-mesh) and 1.9 min (28 atoms, 81 k-points, cell with vacuum) on 4 vCPUs.", "r²SCAN single point, 6 runs (spin-polarised): from 2.5 min (28 atoms, 432 k-points) to 6.2 min (56 atoms, 36 k-points, cell with vacuum) on 16 vCPUs, summing to 25 min.", "Together these used 10 vCPU-hours.", "These runs were for 4 cuts of its faces together."]}}